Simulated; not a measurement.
{"formula": "VB2", "space_group": "P6/mmm", "property": "relaxed structure and ground state", "method": {"name": "LAK", "program": "VASP 6.6.1", "in_general": "The crystal is relaxed with density functional theory in VASP, a plane-wave PAW code, using LAK, a meta-GGA functional, with spin. DFT starts from a learned potential's guess (PET-MAD or PET-OMat) where that lies near the starting structure, and from the starting structure too where the guess goes far. A few collinear magnetic orders are tried wherever a moment survives, and the relaxation keeps the starting symmetry unless such an order lowers it. All this is at 0 K, for perfectly ordered crystals, without zero-point energy, spin–orbit coupling, a Hubbard U or long-range dispersion forces. VASP gives the energies, forces and stresses, and our own optimiser moves the atoms and the cell, with the stress corrected for the finite cutoff."}, "structure": {"cell": {"a": 2.994, "c": 3.048}, "sites": [["V", "1a", 0, 0, 0], ["B", "2d", "1/3", "2/3", 0.5]], "relaxed_in": "LAK", "starting_structure": "a measured one from the Crystallography Open Database", "before_relaxation": {"space_group": "P6/mmm", "cell": {"a": 2.998, "c": 3.056}, "sites": [["V", "1a", 0, 0, 0], ["B", "2d", "1/3", "2/3", 0.5]]}}, "values": {"volume_Å3_per_atom": 7.89, "density_g_per_cm3": 5.09, "formation_energy_eV_per_atom": -0.738, "band_gap_eV": 0.0, "magnetic_order": "none"}, "measured": ["Measured at 295 K: a = 2.998 Å and c = 3.056 Å (Terlan et al., Acta Crystallographica B, 2015; COD 2107290). The relaxed volume is 0.5% smaller."], "notes_on_the_results": {"notes": ["Relaxed VB₂: space group P6/mmm, 3 atoms in the primitive cell, 7.89 Å³ per atom, 5.09 g/cm³", "Neighbours: V has 12 B at 2.30 Å and 8 V (6 at 2.99 and 2 at 3.05 Å). B has 3 B at 1.73 Å and 6 V at 2.30 Å.", "Formation energy: −0.738 eV per atom, from bcc V (space group Im-3m, antiferromagnetic in LAK, unlike the real metal) and α-rhombohedral B (space group R-3m).", "Magnetism: no moments. No lower state came from starting with parallel spins.", "Band gap (LAK): none, so it is a metal. The density of states at the Fermi level, averaged over about 0.1 eV, is 0.41 per eV per atom."]}, "run_times": {"this_calculation": ["VASP, LAK single point, 3 runs (3 atoms, light settings): from 16 s (11×11×11 k-mesh) to 48 s (11×11×11 k-mesh, spin-polarised) on 4 vCPUs (Intel Xeon), summing to 97 s.", "The learned potential PET-OMat, finite-difference Hessian to precondition DFT's relaxation, 2 runs (3 atoms): 10 to 11 s each on 4 vCPUs (AMD EPYC).", "VASP, LAK relaxation, 2 runs (3 atoms, 3 steps): 58 s (10×10×10 k-mesh) and 1.9 min (5,400 k-points) on 4 vCPUs (Intel Xeon).", "VASP, LAK single point with band energies (3 atoms, 13×13×13 k-mesh, bands at 340 k-points): 59 s on 4 vCPUs (Intel Xeon).", "Together these used 23 vCPU-minutes."]}}